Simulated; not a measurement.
{"formula": "CsLiNbCl6", "space_group": "P-31c", "property": "refractive index and optical absorption", "method": {"name": "r²SCAN+rVV10 by independent particles, moved to HSE06's gap, without excitons, local fields, phonons or spin–orbit coupling", "program": "dft", "known_error": "We have no test on magnets, and in our tests on 54 other crystals with direct gaps over 1.2 eV, it missed the refractive index measured below the gap by 3% on average."}, "notes": ["The onsets share the error of HSE06's gap. In our one test on a magnet of a 4d or 5d metal HSE06's gap was about 2 eV wider than the measured one, and in 44 magnetic insulators of 3d metals it missed by 0.7 eV on average.", "The remaining notes are on the crystal's structure and ground state.", "Without a U, the gap in r²SCAN+rVV10 of a compound with moments on an open d shell can be several times too narrow.", "r²SCAN+rVV10 can choose the wrong magnetic order, or give one to a crystal that really has none."], "caution": "Some of these results are doubtful; see the notes after them.", "values": {"refractive_index_at_long_wavelengths": 1.76, "electronic_permittivity": 3.08, "refractive_index_at_589_nm": 1.71, "refractive_index_at_589_nm_by_polarisation": {"across c": 1.68, "along c": 1.76}, "birefringence_at_long_wavelengths": 0.007, "birefringence_at_589_nm": 0.078, "abbe_number": null, "onset_of_direct_absorption_at_1_per_μm_eV": 1.7, "onset_above_band_gap_eV": 0.01, "onset_of_direct_absorption_at_10_per_μm_eV": 4.42, "direct_absorption_at_589_nm_per_μm": 0, "efficiency_of_an_ideal_solar_cell_0.5_μm_thick_by_direct_absorption_percent": 8.6}, "structure": {"cell": {"a": 6.463, "c": 15.332}, "sites": [["Cs", "2b", 0, 0, 0], ["Li", "2c", "1/3", "2/3", 0.25], ["Nb", "2d", "2/3", "1/3", 0.25], ["Cl", "12i", 0.0116, 0.3771, 0.659]], "relaxed_in": "r²SCAN+rVV10", "starting_structure": "a calculated one from the Alexandria database"}, "ground_state": {"method": "r²SCAN+rVV10", "program": "dft", "energy_above_hull_meV_per_atom": 68, "magnetic_order": "ferromagnetic", "kind_of_order_is_decided_in_this_method": false}, "notes_on_the_results": {"notes": ["Every transition is moved up by 1.18 eV, which makes the least direct gap 1.70 eV, as in HSE06. That is also its band gap, to within 0.02 eV.", "The transition across r²SCAN+rVV10's least direct gap, at M, is forbidden or nearly so: its Kane energy 2|p|²/m is under 0.01 eV. No transition at that point up to 3.0 eV higher has a mean Kane energy of 1 eV.", "The polarisations' onsets lie close together: their spread, from where one reaches 1 per μm to where all do, is 0.07 eV.", "Up to 9 eV, the mean ε₂, smoothed by 0.1 eV, has 5 peaks, of which the lowest in energy and the most prominent are 0.72 at 1.8 eV, 3.4 at 5.0 eV, 3.1 at 7.5 eV and 3.2 at 8.6 eV.", "The mean index rises by 0.2009 from 656 to 486 nm, for an Abbe number of 3.5, which doesn't count, since the crystal absorbs at or near those wavelengths.", "Sunlight (AM1.5G) offers 22.8 mA/cm² above the band gap of 1.69 eV, of which a film 500 nm thick on a mirror, with no reflection at its front, absorbs 6.9. With only the radiative loss of a perfect absorber with that gap, a film's efficiency would be 8.6%. That is as uncertain as the absorption near the edge.", "The shift exceeds the gap that it corrects, so the strength of the absorption near the edge is uncertain. Where that absorption is strong, the index is uncertain too, even at long wavelengths. In a magnet one shift for all transitions is crude, and those within an ion's own shell, which colour many such crystals, are missing.", "The remaining notes are on the crystal's structure and ground state.", "The magnetic order is undecided, since the lowest states are too close to rank with confidence."]}, "run_times": {"this_property": ["HSE06 single point with band energies (18 atoms, 12 k-points, bands at 3 k-points, spin-polarised): 78 s on 16 vCPUs (Intel Xeon).", "r²SCAN+rVV10 single point with independent-particle optics (18 atoms, 108 k-points, 175 bands, k·p interpolation between the k-points, spin-polarised): 51 s on 16 vCPUs (Intel Xeon).", "r²SCAN+rVV10 single point with independent-particle optics (18 atoms, 108 k-points, 1 k-point for the optics, 39 empty bands, spin-polarised): 51 s on 16 vCPUs (Intel Xeon).", "Together these used 48 vCPU-minutes."]}}